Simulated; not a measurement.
{"material": "amorphous As₂₆Se₄₆Te₂₈", "nominal_atomic_percent": {"As": 26.0, "Se": 46.0, "Te": 28.0}, "how_its_cells_were_made": "A learned potential (a NEP) cooled 6 melts of about 100 atoms (starting temperature 1200 K) at 0.7 K/ps, under 0.3 GPa, and another, PET-MAD, annealed them. VASP, in r²SCAN+rVV10 without spin, then relaxed each glass's atoms and volume at 0 K. The melts were cooled under a load, which was chosen to bring six trial glasses near their measured densities. So fast a quench leaves more disorder than a real glass has, and the composition may really crystallise or unmix.", "cell": "Number 4 of 6. One cell's values scatter about the glass's.", "atoms_in_the_cell": {"As": 26, "Se": 46, "Te": 28}, "structure": {"method": "A learned potential's quench, last relaxed in r²SCAN+rVV10 by our DFT code.", "cubic_cell_side_angstrom": 14.628, "positions_angstrom": {"As": [[1.7, 14.52, 4.52], [13.48, 3.02, 3.37], [10.92, 4.17, 9.71], [6.49, 4.87, 8.16], [10.97, 13.14, 0.89], [5.07, 8.69, 1.04], [11.5, 10.9, 10.46], [2.78, 11.39, 10.52], [8.18, 7.77, 2.47], [8.58, 9.78, 11.76], [4.45, 13.6, 7.31], [14.55, 12.98, 14.16], [14.25, 1.21, 6.77], [6.06, 1.46, 3.93], [14.52, 3.41, 10.87], [13.61, 7.21, 9.08], [0.98, 8.6, 11.38], [12.61, 6.72, 2.18], [8.32, 9.86, 3.83], [3.11, 6.89, 4.74], [2.78, 0.77, 10.7], [7.86, 13.52, 8.36], [5.37, 8.84, 10.05], [9.73, 5.03, 6.4], [3.11, 11.81, 0.82], [2.76, 8.66, 7.77]], "Se": [[4.82, 12.69, 10.6], [4.61, 10.69, 2.34], [11.16, 5.29, 11.86], [8.85, 13.17, 14.43], [10.58, 10.73, 1.2], [5.96, 7.66, 3.37], [2.67, 9.17, 5.42], [13.27, 4.15, 8.9], [11.65, 7.49, 4.3], [7.95, 6.52, 5.64], [14.38, 7.44, 6.8], [14.18, 9.54, 9.73], [14.22, 12.64, 1.97], [7.39, 8.86, 0.44], [2.48, 1.8, 12.87], [1.18, 6.9, 3.27], [3.95, 13.79, 4.94], [1.07, 6.52, 10.16], [2.32, 5.11, 14.49], [10.69, 10.45, 3.52], [8.55, 8.78, 6.0], [11.09, 7.45, 0.53], [9.37, 11.92, 11.01], [8.85, 14.07, 3.56], [0.47, 13.61, 6.4], [12.21, 13.01, 13.45], [5.03, 6.95, 11.66], [0.53, 10.8, 13.47], [6.06, 3.39, 10.02], [1.58, 2.42, 9.4], [12.29, 11.87, 7.09], [10.14, 6.12, 8.53], [1.44, 2.13, 5.41], [5.09, 7.99, 7.84], [3.41, 14.18, 1.51], [1.44, 11.24, 2.47], [7.73, 8.81, 9.71], [10.78, 8.77, 11.31], [14.17, 7.47, 13.23], [11.06, 10.15, 8.19], [6.25, 0.56, 7.64], [2.77, 11.11, 8.09], [4.08, 2.41, 2.97], [8.07, 3.39, 7.01], [5.81, 11.57, 7.08], [7.89, 12.34, 6.26]], "Te": [[6.56, 14.0, 2.42], [4.49, 9.74, 13.13], [13.12, 1.37, 11.74], [1.91, 7.56, 14.35], [8.48, 1.13, 14.11], [2.38, 5.42, 6.81], [9.91, 1.41, 2.24], [1.23, 4.59, 2.25], [12.93, 9.41, 14.56], [4.71, 3.98, 6.4], [5.5, 5.01, 0.0], [6.14, 11.94, 12.7], [9.52, 1.15, 11.31], [12.17, 13.77, 8.76], [14.14, 1.53, 1.22], [12.53, 2.94, 14.03], [4.08, 4.88, 10.53], [12.88, 5.71, 5.67], [12.16, 1.49, 5.05], [5.11, 4.88, 2.78], [7.84, 3.28, 2.92], [8.67, 5.93, 12.04], [11.46, 4.31, 2.27], [1.03, 13.4, 10.71], [6.87, 0.43, 11.61], [8.32, 4.5, 14.51], [4.43, 0.72, 14.09], [9.9, 0.71, 8.19]]}}, "density": {"method": "The volume that VASP's r²SCAN+rVV10 gave after the learned potential's quench.", "known_error": "It was about 4% under the measured density in 32 chalcogenide glasses and films.", "g_per_cm3": 4.86}, "thermal_conductivity": {"method": "Calculated by the harmonic theory of Allen and Feldman, in r²SCAN+rVV10 without spin, by our plane-wave PAW DFT code. That relaxed the cell's atoms again at its volume, to 0.003 eV/Å, and found its force constants by perturbation theory, at 300 eV and Γ. They were interpolated to 4×4×4 wavevectors, with the long-ranged forces of the Born charges. A mode's diffusivity sums its couplings to the others by the heat flux, and we gave that sum's delta function a Gaussian's standard deviation of 0.31 meV, which is four spacings of the lower half of the modes. The modes have Bose–Einstein statistics, and the structure is frozen at every temperature. Anharmonicity, the long free paths of sound waves, any electrons' heat and a film's interfaces are left out.", "known_error": "It usually reads low, and it failed its check on changes. For about 35 chalcogenide glasses and films at room temperature, it gave a median of about 0.75 of the measured value, and 0.6 to 1.15 for eight in ten. Most bulk selenides read about 0.7, as did Ge₂Sb₂Te₅, the best-measured film, while one laboratory's films and two Te-rich glasses mostly read high. It followed the changes among bulk Ge–Ga–Se glasses, but among like tellurides it did worse than assuming none. Other temperatures are unchecked, and many such glasses soften or crystallise below 600 K.", "cautions": ["Some of these results are doubtful; see the notes after them."], "at_300_k_w_per_m_k": 0.145, "along_x_y_and_z_at_300_k_w_per_m_k": [0.151, 0.144, 0.14], "by_temperature_w_per_m_k": {"100 K": 0.135, "150 K": 0.141, "200 K": 0.143, "250 K": 0.145, "300 K": 0.145, "400 K": 0.146, "500 K": 0.146, "600 K": 0.146}, "notes_on_the_results": {"cautions": ["In this cell, some interpolated modes away from Γ are imaginary, and are left out."]}}, "dielectric_response": {"method": "Perturbation theory in r²SCAN+rVV10 by our DFT code, on one shifted k-point, with the ions' part from the harmonic modes at Γ. One soft mode can dominate that part in a cell.", "known_error": "These weren't checked against measurements, and defect levels in a quenched cell's gap can inflate them. In 99 chalcogenide cells the electronic constant was a median 6% above that of a method in VASP, and the static one 9%. In this cell, the program warned that the k-points may be too few for this response.", "electronic_dielectric_constant": 11.5, "static_dielectric_constant": 19.2, "mean_born_charges_e": {"As": 1.93, "Se": -1.21, "Te": 0.19}}, "run_times": ["r²SCAN+rVV10 relaxation, perturbation theory with a field and Allen–Feldman sums in our DFT code (100 atoms): 1,182 s on 16 vCPUs (AMD EPYC)."]}